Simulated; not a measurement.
{"formula": "Sc2Ni2Si3", "space_group": "Cmcm", "property": "vacancy", "of": {"defect": "Ni vacancy", "charge": 0}, "method": {"name": "r²SCAN supercell, relaxed in a fixed cell", "program": "dft", "known_error": "In 25 pure metals the vacancy's energy was 0.3 eV from the measured one on average and up to 1.1 eV off; no alloy or metallic compound was checked, and of magnetic compounds only two oxides, whose O vacancies were 0.3 and 0.9 eV too high."}, "notes": ["It is in a supercell of 56 atoms that repeats every 10.1 Å.", "In the compound the chemical potential of Ni is at most its element's, and wherever it is lower, the vacancy costs less by as much."], "structure": {"cell": {"a": 3.865, "b": 16.506, "c": 6.427}, "sites": [["Sc", "4c", 0, 0.051, 0.25], ["Sc", "4c", 0, 0.8429, 0.25], ["Ni", "8f", 0, 0.3038, 0.553], ["Si", "4c", 0, 0.2238, 0.25], ["Si", "8f", 0, 0.4347, 0.0653]], "relaxed_in": "r²SCAN", "starting_structure": "a calculated one from the Alexandria database"}, "values": {"formation_energy_with_its_atom_put_in_its_element_eV": 2.05, "the_same_with_no_atom_moved_eV": 2.19, "element_as": "ferromagnetic fcc Ni (space group Fm-3m)", "change_of_net_moment_muB": 0.0}, "ground_state": {"method": "r²SCAN", "program": "dft", "energy_above_hull_meV_per_atom": 15, "magnetic_order": "none"}, "notes_on_the_results": {"notes": ["Relaxing moves the nearest atoms: 4 Si by under 0.01 Å on average; 3 Ni by between 0.06 Å inwards and 0.06 Å outwards; 1 Sc by 0.11 Å inwards.", "A learned potential (PET-OMat) gave DFT its first guess, and found no other low minimum by pushing the atoms around this vacancy."]}, "run_times": {"this_property": ["The learned potential PET-OMat, relaxations of a supercell with a vacancy (55 atoms, 1 defect position): 37 s on 16 vCPUs (AMD EPYC).", "r²SCAN relaxation in a fixed cell, 2 runs (24 k-points, 4 steps): 39 s (55 atoms) and 53 s (56 atoms) on 16 vCPUs.", "r²SCAN single point, 5 runs: from 18 s (14 atoms, 720 k-points) to 4.9 min (55 atoms, 180 k-points) on 16 vCPUs, summing to 10 min.", "r²SCAN single point (14 atoms, 96 k-points): 7 s on 4 vCPUs (AMD EPYC).", "Together these used 3.2 vCPU-hours.", "Its runs, timed or not, include those on the perfect crystal, but not any shared ones behind its element's energy."]}}